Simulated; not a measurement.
{"subject": "A step of wet etching: the Ga–P bond of Ga(OH)₂(H₂O)–PH₂, attacked in water by H₃O⁺ (hydrolysis), with no further water molecules", "context": "The cluster is a free molecule that stands for one site of GaP, with no lattice to hold it. A metal starts with at most four neighbours here, fewer than it has in many solids, and so may react far more easily than its film. Its levels include its uptake of water, which is taken to be fast, so they aren't like for like with a nonmetal's. It can take up only the case's own few waters, which it shares with any second metal, so it may still have too few. The etchant is met in acid baths. Clusters and etchants are crossed systematically, so this needn't be a workable etch, and one step's rate isn't a film's etch rate.", "cluster_smiles": "[OH][Ga:1]([OH])(<-[OH2])[PH2:2]", "etchant_smiles": "[OH3+:3]", "numbered_atoms": "1 is the centre, 2 leaves it, and 3 or an atom like it attacks. Protons on N, O, S and halogens are free to move, so the names are of the starting forms.", "total_charge": 1, "method": {"search": "A learned potential (OrbMol-v2), with a correction for the solvent that we fitted to DFT, searched at random for the complexes, intermediates and saddles, with protons passing directly or by way of the other molecules. It kept only paths on which the named etchant breaks the named bond, though a water may bind the centre too, and which leave the cluster's other bonds whole. So an attack by another of the molecules, on another bond or on a capping group may be faster. Most of that search ran on a quicker network that we taught to copy the potential, which then refined the lowest. A second search tried more of the waters on each metal, and other ways of sharing them and their protons, at the minima and saddles of the likelier paths, and a third did so again at those that then seemed to decide the barrier. DFT converged those that seemed clearly lower, and ωB97M-V chose among them. B3LYP-D4 binds each of a metal's ligands about 10 kJ/mol more weakly than ωB97M-V. That, and its liking for H₃O⁺, were then allowed for in choosing those forms, the paths and the side wells. All structures are closed shells, so no path by way of radicals, or of the solid's own electrons and holes, was searched.", "structures_and_vibrations": "B3LYP-D4 in PySCF, in a C-PCM continuum of water with SMD's radii (but at least 2 Å for metals), then converged the lowest candidates, followed each saddle downhill to both its ends by relaxations in short steps, and gave the vibrations, by differences of its forces. Its basis is def2-SVP on H to F, and def2-TZVP on heavier atoms without the main groups' f functions, with diffuse functions on N, chalcogens and halogens. Every structure, vibration and energy here is from DFT or beyond. ", "energies": "Final energies are single points by PySCF, in the def2-TZVPD basis with density fitting, in SMD's continuum of water at 25 °C, with SMD18's radii for Br and I and at least 2 Å for each metal. Elements past Kr have def2's scalar-relativistic core potentials, and there is no other relativity, no spin–orbit coupling and no counterpoise correction. The second continuum is C-PCM, with 1.2 times the van der Waals radii (1.32 Å for H, and at least 2.4 Å for metals) and no surface tensions. The values in a vacuum are on the same structures. There most ions with two or more negative charges don't bind their last electrons, which only the basis holds in. CCSD(T) is a composite estimate of its basis limit in a vacuum, with ωB97M-V's solvation energy added: Hartree–Fock in quadruple zeta, MP2's correlation extrapolated from triple and quadruple zeta (both by PySCF), and Psi4's DLPNO-CCSD(T) less its local MP2 in triple zeta, with its normal cut-offs, but for a tight one on pairs and looser ones on triples. The bases are jun-cc-pV(n+d)Z for H, B to F and Al to Cl, cc-pwCVnZ for the d block, and aug-cc-pwCVnZ less its highest diffuse shell for the heavier p block, with core potentials from Cu on. The d block's outer cores and the heavier p block's d shells are correlated, and other cores are frozen. On 14 small reactions of ours, the local approximation was 0.014 eV (0.6% of their mean size) from canonical CCSD(T) on average, and at most 0.04 eV (3%), and bound every complex a little too weakly.", "charges_and_bond_orders": "Charges, Wiberg's bond orders (both in intrinsic atomic orbitals) and frontier levels are ωB97M-V's in SMD. Atoms are numbered by their lines in that point's own structure, and angles are in degrees.", "free_energies": "A free energy adds to each method's energy the zero-point and thermal terms of a rigid rotor and harmonic oscillator, with Grimme's free-rotor entropy for soft modes, at 1 mol/L. Each state is the lowest arrangement that was found for it, with no symmetry number or entropy of conformers, so values are for one bond. Changes of conformer and of hydrogen bonds, the moves of protons away from an intermediate's centre or within the reactants' and products' complexes, and a metal's uptake of water are all taken to be fast.", "barriers_and_rates": "The barrier is the largest rise in free energy along the path, from the separate reactants, their complex, or any intermediate that is reached before that rise's top. B3LYP-D4, with estimated thermal terms, judges which minima off the path are so reached. But where such a minimum seemed deep enough to raise the barrier, and its way in lay within about 30 kJ/mol of that top, ωB97M-V at 25 °C settles it for all methods. Every method's barrier is along the path that is lowest by ωB97M-V, which needn't be its own lowest. Rates are Eyring's, with no tunnelling or recrossing. The continuum is that of pure water at 25 °C at every temperature, which is a rough stand-in for a hot or concentrated bath, and its own entropy is counted in the energy. Bringing molecules together costs a gas's entropy here, so a barrier from the separate reactants probably grows too fast with temperature, by roughly 15 kJ/mol in 100 K, and these rates give no reliable activation energy."}, "known_errors": "These calculations missed their check against measurements, in every method. On 31 measured rates of molecules in water, ωB97M-V's barriers are 13 kJ/mol (17%) off on average, which is over a hundredfold in rate. It orders 49 of 53 clearly different pairs of molecules' rates rightly, but its differences are about as far off as the measured ones are large. Against 19 etch rates of Si, Ge and their compounds, each taken as one site's barrier, it's 27 kJ/mol (30%) off, and orders only 16 of 21 clear pairs rightly, so it doesn't predict selectivities. Its 22 activation energies are 30 kJ/mol (51%) too low on average. No molecule tested an oxidation, fluoride's attack on Si, or any bond of Si or Ge but Si–O, and nothing tested HfO₂, ZrO₂, a low-k film or any III–V compound but AlN. For metals, ωB97M-V's barriers are 15 kJ/mol (29%) too low on average for eight exchanges on dissolved Al and Ga. Against nine etch rates of metals' oxides they are 44 (54%) too low, and order only 8 of 14 clear pairs rightly. The continuum alone hydrates a small ion too weakly, so with few waters the separate reactants lie too high, by tens of kJ/mol where there are none, and the levels above them are too low. The barrier can still be much higher, with so little water to carry a proton or hydrate the group that leaves. Water's own path also runs in such a bath, so a barrier above water's doesn't mean that this etchant slows the step. In our own tests, three new searches in place of the one, with an earlier and less thorough way of following them up, moved 102 barriers by 4 kJ/mol (6%) on average, 13 of them by over 10, and by at most 26. Converging and vibrating the structures again in a triple-zeta basis on every atom moved 21 smaller cases' barriers by 1.2 kJ/mol (1.4%) on average, and by at most 4. The forces leave out the grid's response. Adding it, on a finer grid, moved 34 structures' free energies by 0.3 kJ/mol on average (0.4% of a typical barrier), and by at most 3.", "separate_reactants": {"about": "The zero of every level is the cluster alone at 1 mol/L, and the etchant together with its waters at 1 mol/L, each in the continuum. Its metal has taken up no more water there, so the other levels include any that it then binds.", "cluster": {"centre": "Ga2", "centre's_charge": 1.12, "centre's_neighbours": [{"atoms": "Ga2–P5", "group": "PH₂, which leaves", "length_ang": 2.334, "bond_order": 0.93, "charge": -0.23}, {"atoms": "Ga2–O1", "group": "OH", "length_ang": 1.851, "bond_order": 0.69, "charge": -0.94, "hydrogen_bonds_accepted": 0, "angle_from_the_leaving_atom": 122}, {"atoms": "Ga2–O3", "group": "OH", "length_ang": 1.849, "bond_order": 0.69, "charge": -0.94, "hydrogen_bonds_accepted": 0, "angle_from_the_leaving_atom": 123}, {"atoms": "Ga2–O4", "group": "OH₂", "length_ang": 2.085, "bond_order": 0.33, "charge": -0.68, "hydrogen_bonds_accepted": 0, "angle_from_the_leaving_atom": 106}], "highest_filled_eV": -9.185, "lowest_empty_eV": 0.52}, "etchant_with_its_waters": {"molecules": "H₃O⁺", "highest_filled_eV": -15.674}}, "mechanism": "hydrolysis, in which the metal's uptake of water isn't counted as a step of its own", "lowest_path_found": [{"point": "the reactants' complex", "molecules": "GaH₇PO₃⁺ + H₂O", "free_energy_at_25_C_kJ_per_mol": {"ωB97M-V": -62.8, "PBE0-D3(BJ)": -68.3, "r²SCAN-D4": -63.6, "LC-ωPBE-D3(BJ)": -61.6, "CCSD(T)": -60.4, "ωB97M-V in C-PCM": -79.6}, "energy_without_thermal_terms_by_ωB97M-V_kJ_per_mol": -105.0, "centre": "Ga2", "centre's_charge": 1.15, "centre's_neighbours": [{"atoms": "Ga2–P5", "group": "PH₂, which leaves", "length_ang": 2.314, "bond_order": 0.99, "charge": -0.17}, {"atoms": "Ga2–O1", "group": "OH", "length_ang": 1.828, "bond_order": 0.73, "charge": -0.92, "hydrogen_bonds_accepted": 0, "angle_from_the_leaving_atom": 130}, {"atoms": "Ga2–O3", "group": "OH₂", "length_ang": 2.0, "bond_order": 0.42, "charge": -0.68, "hydrogen_bonds_accepted": 0, "angle_from_the_leaving_atom": 113}, {"atoms": "Ga2–O4", "group": "OH₂", "length_ang": 2.014, "bond_order": 0.4, "charge": -0.69, "hydrogen_bonds_accepted": 0, "angle_from_the_leaving_atom": 114}]}, {"point": "saddle 1", "what": "Between the two ends of its descents, H10 moves from O4 to P5 and H13 moves from O6 to O4.", "unstable_mode_per_cm": "1234i", "that_mode_mostly_changes": ["O4–H10", "P5–H10"], "free_energy_at_25_C_kJ_per_mol": {"ωB97M-V": 21.8, "PBE0-D3(BJ)": 2.6, "r²SCAN-D4": 1.6, "LC-ωPBE-D3(BJ)": 7.0, "CCSD(T)": 25.9, "ωB97M-V in C-PCM": 0.0}, "energy_without_thermal_terms_by_ωB97M-V_kJ_per_mol": -9.8, "centre": "Ga2", "centre's_charge": 1.21, "centre's_neighbours": [{"atoms": "Ga2–P5", "group": "PH₃, which leaves", "length_ang": 2.348, "bond_order": 0.82, "charge": 0.01}, {"atoms": "Ga2–O1", "group": "OH₂", "length_ang": 2.019, "bond_order": 0.37, "charge": -0.67, "hydrogen_bonds_accepted": 0, "angle_from_the_leaving_atom": 109}, {"atoms": "Ga2–O3", "group": "OH", "length_ang": 1.825, "bond_order": 0.74, "charge": -0.92, "hydrogen_bonds_accepted": 0, "angle_from_the_leaving_atom": 128}, {"atoms": "Ga2–O6", "group": "OH", "length_ang": 1.86, "bond_order": 0.66, "charge": -0.89, "hydrogen_bonds_accepted": 1, "angle_from_the_leaving_atom": 101}], "other_changing_bonds": [{"atoms": "O4–H10", "length_ang": 1.286, "bond_order": 0.36}, {"atoms": "P5–H10", "length_ang": 1.67, "bond_order": 0.56}]}, {"point": "intermediate 1", "what": "an intermediate with the bond whole, and no new group other than water on the metal", "molecules": "GaH₉PO₄⁺", "free_energy_at_25_C_kJ_per_mol": {"ωB97M-V": -50.4, "PBE0-D3(BJ)": -50.1, "r²SCAN-D4": -54.9, "LC-ωPBE-D3(BJ)": -60.7, "CCSD(T)": -45.9, "ωB97M-V in C-PCM": -73.2}, "energy_without_thermal_terms_by_ωB97M-V_kJ_per_mol": -86.6, "centre": "Ga2", "centre's_charge": 1.21, "centre's_neighbours": [{"atoms": "Ga2–P5", "group": "PH₃, which leaves", "length_ang": 2.428, "bond_order": 0.64, "charge": 0.3}, {"atoms": "Ga2–O1", "group": "OH₂", "length_ang": 2.147, "bond_order": 0.31, "charge": -0.68, "hydrogen_bonds_accepted": 0, "angle_from_the_leaving_atom": 92}, {"atoms": "Ga2–O3", "group": "OH₂", "length_ang": 2.128, "bond_order": 0.31, "charge": -0.69, "hydrogen_bonds_accepted": 0, "angle_from_the_leaving_atom": 86}, {"atoms": "Ga2–O4", "group": "OH", "length_ang": 1.837, "bond_order": 0.71, "charge": -0.93, "hydrogen_bonds_accepted": 0, "angle_from_the_leaving_atom": 116}, {"atoms": "Ga2–O6", "group": "OH", "length_ang": 1.837, "bond_order": 0.71, "charge": -0.93, "hydrogen_bonds_accepted": 0, "angle_from_the_leaving_atom": 115}]}, {"point": "saddle 2", "what": "Between the two ends of its descents, Ga2–P5 breaks.", "unstable_mode_per_cm": "79i", "that_mode_mostly_changes": ["Ga2–P5"], "free_energy_at_25_C_kJ_per_mol": {"ωB97M-V": -42.8, "PBE0-D3(BJ)": -36.3, "r²SCAN-D4": -39.9, "LC-ωPBE-D3(BJ)": -43.2, "CCSD(T)": -38.7, "ωB97M-V in C-PCM": -56.3}, "energy_without_thermal_terms_by_ωB97M-V_kJ_per_mol": -69.7, "centre": "Ga2", "centre's_charge": 1.42, "centre's_neighbours": [{"atoms": "Ga2–P5", "group": "PH₃, which leaves", "length_ang": 3.566, "bond_order": 0.1, "charge": 0.07}, {"atoms": "Ga2–O1", "group": "OH", "length_ang": 1.804, "bond_order": 0.76, "charge": -0.91, "hydrogen_bonds_accepted": 0, "angle_from_the_leaving_atom": 76}, {"atoms": "Ga2–O3", "group": "OH", "length_ang": 1.806, "bond_order": 0.76, "charge": -0.91, "hydrogen_bonds_accepted": 0, "angle_from_the_leaving_atom": 84}, {"atoms": "Ga2–O4", "group": "OH₂", "length_ang": 1.969, "bond_order": 0.42, "charge": -0.66, "hydrogen_bonds_accepted": 0, "angle_from_the_leaving_atom": 172}, {"atoms": "Ga2–O6", "group": "OH₂", "length_ang": 1.976, "bond_order": 0.41, "charge": -0.67, "hydrogen_bonds_accepted": 0, "angle_from_the_leaving_atom": 76}]}, {"point": "the products' complex", "molecules": "GaH₆O₄⁺ + H₃P", "free_energy_at_25_C_kJ_per_mol": {"ωB97M-V": -46.0, "PBE0-D3(BJ)": -44.9, "r²SCAN-D4": -46.0, "LC-ωPBE-D3(BJ)": -50.0, "CCSD(T)": -44.5, "ωB97M-V in C-PCM": -57.5}, "energy_without_thermal_terms_by_ωB97M-V_kJ_per_mol": -74.6, "centre": "Ga2", "centre's_charge": 1.47, "centre's_neighbours": [{"atoms": "Ga2–P5", "group": "PH₃, which leaves", "length_ang": 4.194, "bond_order": 0, "charge": 0.08}, {"atoms": "Ga2–O1", "group": "OH", "length_ang": 1.805, "bond_order": 0.77, "charge": -0.91, "hydrogen_bonds_accepted": 0}, {"atoms": "Ga2–O3", "group": "OH₂", "length_ang": 1.954, "bond_order": 0.43, "charge": -0.67, "hydrogen_bonds_accepted": 0}, {"atoms": "Ga2–O4", "group": "OH₂", "length_ang": 1.974, "bond_order": 0.41, "charge": -0.67, "hydrogen_bonds_accepted": 0}, {"atoms": "Ga2–O6", "group": "OH", "length_ang": 1.806, "bond_order": 0.76, "charge": -0.91, "hydrogen_bonds_accepted": 0}], "imaginary_modes_counted_as_real_per_cm": ["18i"]}], "barrier": {"at_25_C_kJ_per_mol": {"ωB97M-V": 84.6, "PBE0-D3(BJ)": 70.9, "r²SCAN-D4": 65.2, "LC-ωPBE-D3(BJ)": 68.6, "CCSD(T)": 86.3, "ωB97M-V in C-PCM": 79.6}, "range_over_the_methods_kJ_per_mol": 21.1, "that_range_as_percent_of_ωB97M-V's_barrier": 25, "by_ωB97M-V_it_runs": "from the reactants' complex to saddle 1", "its_parts_by_ωB97M-V_kJ_per_mol": {"energy_in_a_vacuum": 80.7, "the_continuum": 14.5, "zero_point_energy": -13.3, "thermal_enthalpy": -2.4, "minus_T_times_entropy": 5.0}, "the_same_rise_by_the_structures'_B3LYP-D4_kJ_per_mol": 75.1}, "rates": [{"celsius": 25, "barrier_by_ωB97M-V_kJ_per_mol": 84.6, "log10_of_the_rate_per_second_with_1_mol_per_L_of_etchant": {"ωB97M-V": -2.0, "PBE0-D3(BJ)": 0.4, "r²SCAN-D4": 1.4, "LC-ωPBE-D3(BJ)": 0.8, "CCSD(T)": -2.3, "ωB97M-V in C-PCM": -1.2}}, {"celsius": 80, "barrier_by_ωB97M-V_kJ_per_mol": 85.3, "log10_of_the_rate_per_second_with_1_mol_per_L_of_etchant": {"ωB97M-V": 0.2, "PBE0-D3(BJ)": 2.3, "r²SCAN-D4": 3.1, "LC-ωPBE-D3(BJ)": 2.6, "CCSD(T)": 0.0, "ωB97M-V in C-PCM": 1.0}}, {"celsius": 160, "barrier_by_ωB97M-V_kJ_per_mol": 86.5, "log10_of_the_rate_per_second_with_1_mol_per_L_of_etchant": {"ωB97M-V": 2.5, "PBE0-D3(BJ)": 4.2, "r²SCAN-D4": 4.9, "LC-ωPBE-D3(BJ)": 4.5, "CCSD(T)": 2.3, "ωB97M-V in C-PCM": 3.1}}], "net_reaction": {"about": "That bond's reaction with the neutral reagent, between separate molecules in the continuum with no explicit water, each at 1 mol/L but for water, which is pure. Against eight measured equilibria, ωB97M-V's net reactions are 28 kJ/mol (109%) too favourable for the four in which HF replaces a borate's OH, and 6 (47%) off on average for the rest.", "smiles": "O + [OH][Ga]([OH])(<-[OH2])[PH2] >> P + [OH][Ga]([OH])([OH])<-[OH2]", "free_energy_at_25_C_kJ_per_mol": {"ωB97M-V": -19.5, "PBE0-D3(BJ)": -9.1, "r²SCAN-D4": -17.5, "LC-ωPBE-D3(BJ)": -17.4, "CCSD(T)": -17.9, "ωB97M-V in C-PCM": -21.0}, "energy_without_thermal_terms_by_ωB97M-V_kJ_per_mol": -0.2}, "starts_in_the_search": 10266, "series": ["Ga(OH)₂(H₂O) bound to an element of group V, in which what changes is the group that leaves", "M(OH)₂(H₂O)–PH₂, in which what changes is the element M", "Ga(OH)₂(H₂O)–PH₂ with each etchant"], "structures_ang": {"the separate cluster": ["O -1.151 -0.376 1.801", "Ga -0.416 0.372 0.276", "O -0.012 2.095 0.812", "O 1.518 -0.405 0.326", "P -1.247 -0.120 -1.848", "H -1.547 -1.241 1.620", "H 0.282 2.644 0.070", "H 1.588 -1.322 0.006", "H 1.930 -0.399 1.209", "H -0.044 0.250 -2.509", "H -0.902 -1.498 -1.764"], "the reactants' complex": ["O 0.150 -0.807 -2.247", "Ga 0.107 0.491 -0.961", "O 1.597 -0.202 0.180", "O -1.324 -0.211 0.270", "P 0.128 2.795 -1.175", "O 0.192 -1.875 1.732", "H -0.254 -0.506 -3.075", "H 2.095 0.476 0.668", "H -0.968 -0.884 0.914", "H -1.772 0.475 0.794", "H -0.933 2.781 -2.122", "H -0.727 2.980 -0.054", "H 0.228 -1.815 2.701", "H 1.282 -0.872 0.848", "H 0.201 -2.825 1.527"], "saddle 1": ["O -0.480 -0.755 2.162", "Ga 0.063 -0.941 0.226", "O 0.442 -2.722 0.111", "O -0.859 1.804 -1.800", "P 1.459 0.860 -0.341", "O -1.529 -0.425 -0.586", "H 0.209 -0.961 2.819", "H 1.397 -2.887 0.097", "H -1.289 2.578 -1.394", "H 0.287 1.641 -1.238", "H 1.948 1.475 0.824", "H 2.620 0.395 -0.980", "H -1.324 0.983 -1.431", "H -0.850 0.111 2.413", "H -2.095 -1.154 -0.882"], "intermediate 1": ["O 0.392 1.943 -0.821", "Ga -0.393 0.270 0.273", "O -1.147 -1.445 1.284", "O -2.027 0.406 -0.554", "P 1.193 -1.254 -0.755", "O 0.126 0.977 1.887", "H 1.328 2.151 -0.658", "H -2.118 -1.500 1.289", "H 0.297 1.891 -1.788", "H -2.071 1.168 -1.150", "H 1.869 -2.084 0.155", "H 0.611 -2.164 -1.654", "H 2.226 -0.667 -1.502", "H 0.583 1.825 1.783", "H -0.868 -1.518 2.213"], "saddle 2": ["O 0.761 -1.404 1.069", "Ga -0.261 -0.866 -0.317", "O 0.145 -0.322 -1.991", "O -1.452 -2.376 -0.737", "P 1.480 2.095 0.641", "O -1.638 0.246 0.561", "H 1.678 -1.569 0.801", "H 0.757 0.430 -1.990", "H -2.158 -2.231 -1.394", "H -1.848 -2.859 0.011", "H 1.631 3.487 0.411", "H 2.720 1.729 0.056", "H 1.966 2.122 1.973", "H -1.320 1.125 0.846", "H -2.462 0.393 0.060"], "the products' complex": ["O -2.306 -2.169 0.036", "Ga -1.014 -1.006 0.521", "O -1.297 0.712 -0.365", "O 0.534 -1.691 -0.494", "P 1.585 2.150 -0.412", "O -0.415 -0.477 2.140", "H -3.034 -2.196 0.676", "H -0.468 1.269 -0.434", "H 0.350 -2.080 -1.369", "H 1.286 -1.079 -0.607", "H 2.078 2.874 0.701", "H 2.071 3.025 -1.413", "H 2.643 1.211 -0.481", "H -1.693 0.675 -1.255", "H -0.319 -1.219 2.757"]}, "run_times": ["search by a learned potential (OrbMol-v2) plus a model of solvation, 4 runs (11 to 15 atoms): 83 to 1,111 s each on 16 vCPUs (AMD EPYC, Intel Xeon).", "convergence of saddles, with the descents to their ends, by B3LYP-D4 in C-PCM water, in PySCF, 2 runs (15 atoms): 452 to 577 s each on 4 vCPUs (AMD EPYC).", "relaxation of the lowest candidates by B3LYP-D4 in C-PCM water, in PySCF, 9 runs (3 to 15 atoms): 14 to 343 s each on 4 vCPUs (AMD EPYC, Intel Xeon).", "vibrations by B3LYP-D4 in C-PCM water, in PySCF, 6 runs (15 atoms): 125 to 211 s each on 16 vCPUs (AMD EPYC, Intel Xeon).", "def2-TZVPD single points in PySCF, in four functionals in SMD water, and in ωB97M-V also in C-PCM and a vacuum, 11 runs (3 to 15 atoms): 18 to 282 s each on 4 vCPUs (AMD EPYC, Intel Xeon).", "vibrations by B3LYP-D4 in C-PCM water, in PySCF, 5 runs (3 to 11 atoms): 7 to 197 s each on 4 vCPUs (AMD EPYC, Intel Xeon).", "search by a learned potential (OrbMol-v2) plus a model of solvation, 4 runs (3 to 10 atoms): 10 to 220 s each on 4 vCPUs (AMD EPYC)."]}